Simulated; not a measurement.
{"material": "HfO2 with Y on 3.12% of the cation sites and F on 1.56% of the anion sites, stress-free", "wanted": "its permittivity, stiffness and piezoelectric constants", "series": ["Fluorite oxides with 1 Y on cation sites and 1 F on anion sites, in a cell of 32 formula units, stress-free: the host changes", "HfO2 with 1 X on cation sites and 1 F on anion sites, in a cell of 32 formula units, stress-free: the element X changes", "HfO2 with 1 Y on cation sites and 1 X on anion sites, in a cell of 32 formula units, stress-free: the element X changes", "HfO2 with n Y on cation sites and n F on anion sites, in a cell of 32 formula units, stress-free: the number n changes"], "method": "Plane-wave PAW DFT in our DFT code, at 0 K, in a neutral periodic cell of 32 formula units, Hf31YO63F, with a smooth cutoff centred at 570 eV (510 in HSE06). Structures were searched with the learned potential PET-MAD, and relaxed on the forces of r²SCAN+rVV10. The cations are in one fixed quasi-random arrangement. Vacancies and guest anions are on the lowest sites that a search of each stress-free phase found. The search for the tetragonal phase leans against forms in which Hf and Zr lose their eighth bond, so such a form can lie lower. The cell's edges are relaxed and its angles held, but for the monoclinic one. Values in r²SCAN, PBEsol, LDA and HSE06 are each relaxed again in that functional, on its own lattice. Gaps are between the last filled and the first empty level on four k-points that include Γ, after a search for lower electronic states. Optical permittivities and Born charges are by perturbation theory, on k-points that our DFT code refines. The ions' harmonic response, the stiffness and the Berry phases are by finite differences on the k-point (¼, ¼, ¼), and in HSE06 on those four points.", "definitions": "Permittivities are relative and at fixed strain, stiffnesses are at fixed field, and piezoelectric constants are the proper ones. All are those of one domain, with no part from moving walls, hopping defects or a change of phase. Axes 1, 2 and 3 are x, y and z, which lie along or near each cell's a, b and c. In the polar phase a is the long axis, and c points along the polarisation as counted from the fluorite structure. The tetragonal phase has a cell like the fluorite's, and its fourfold axis is that of its largest shift, which is usually a. d33f is along c, with the plane across it clamped. A mean is a third of the trace. The effective polar frequency is that at which one vibration with all the Born charges' strength would give the ions' part of the permittivity. The shifts are means along axis 3, for a field or a strain along it, and linearity is tested only there. Coordinations are Hoppe's effective ones.", "known_errors": ["Mean errors of r²SCAN+rVV10 against measurements at room temperature, with marks that were set beforehand: monoclinic and polar fluorites' static permittivity, 17% on 4 values (mark 25%); bulk yttria-stabilised zirconia's static permittivity, 21% on 4 values (mark 20%) and 44% on 1 change with doping, which misses; doped tetragonal and cubic films' static permittivity, 41% on 6 values (mark 25%), which misses; yttria-stabilised zirconia's optical permittivity, 9% on 1 value (mark 10%).", "For HfO2 and its alloys alone, the sizes were off by these amounts: static permittivity −31 to +145% (8 values).", "For ZrO2 and its alloys alone, the sizes were off by these amounts: static permittivity −11 to +27% (6 values); optical permittivity +9% (1 value).", "Laboratories differ by up to about half on these permittivities. Stiffnesses, piezoelectric constants, strained films and uncompensated vacancies weren't checked against measurements.", "Against denser k-meshes, in one or two doped cells, the semilocal permittivities, stiffnesses and e33 moved by 0.2% at most, and the shears' e by under 2%, but the one k-point splits tetragonal HfO2's two equal principal values by up to 6%.", "In 16 polar cells VASP, along our DFT code's patterns of shifts, differed on average by 2.9% in the ions' part of ε33, 3.7% in e33 and 0.6% in C33.", "In 3 doped hafnias, the standard deviation between two or three quasi-random arrangements was 0 to 2% in the monoclinic phase's mean static permittivity, 1 to 5% in the polar one's, 18 to 39% in the tetragonal one's and 7 to 43% in e33.", "In 5 doped zirconias, the standard deviation between two or three quasi-random arrangements was 0 to 1% in the monoclinic phase's mean static permittivity, 1 to 10% in the polar one's, 2 to 7% in the tetragonal one's and 3 to 32% in e33."], "doubts": ["Some of these results are doubtful; see the notes after them."], "phases": {"polar orthorhombic (Pca2₁)": {"mean_static_permittivity": {"r²SCAN+rVV10": 20.8, "r²SCAN": 21.5, "PBEsol": 22.1, "LDA": 20.9, "HSE06": 20.6}, "static_permittivity_11_22_33": {"r²SCAN+rVV10": [18.5, 22.5, 21.3], "r²SCAN": [19.0, 23.3, 22.1], "PBEsol": [19.7, 24.3, 22.3], "LDA": [18.8, 23.0, 20.9], "HSE06": [18.2, 22.2, 21.4]}, "mean_optical_permittivity": {"r²SCAN+rVV10": 4.68, "r²SCAN": 4.66, "PBEsol": 5.08, "LDA": 5.1, "HSE06": 4.37}, "e33_C_per_m2": {"r²SCAN+rVV10": -1.38, "r²SCAN": -1.26, "PBEsol": -1.31, "LDA": -1.44, "HSE06": -1.27}, "e31_C_per_m2": {"r²SCAN+rVV10": -1.53, "r²SCAN": -1.79, "PBEsol": -1.51, "LDA": -1.24, "HSE06": -1.82}, "e32_C_per_m2": {"r²SCAN+rVV10": -1.43, "r²SCAN": -1.44, "PBEsol": -1.38, "LDA": -1.34, "HSE06": -1.39}, "e15_C_per_m2": {"r²SCAN+rVV10": -0.23, "r²SCAN": -0.29, "PBEsol": -0.23, "LDA": -0.16, "HSE06": -0.31}, "e24_C_per_m2": {"r²SCAN+rVV10": 0.63, "r²SCAN": 0.62, "PBEsol": 0.67, "LDA": 0.7, "HSE06": 0.53}, "d33_pm_per_V": {"r²SCAN+rVV10": -2.1, "r²SCAN": -1.6, "PBEsol": -2.0, "LDA": -2.5, "HSE06": -1.6}, "d31_pm_per_V": {"r²SCAN+rVV10": -2.5, "r²SCAN": -3.6, "PBEsol": -2.6, "LDA": -1.4, "HSE06": -3.8}, "d32_pm_per_V": {"r²SCAN+rVV10": -1.8, "r²SCAN": -1.7, "PBEsol": -1.9, "LDA": -1.8, "HSE06": -1.5}, "d15_pm_per_V": {"r²SCAN+rVV10": -2.4, "r²SCAN": -3.2, "PBEsol": -2.5, "LDA": -1.6, "HSE06": -3.4}, "d24_pm_per_V": {"r²SCAN+rVV10": 6.5, "r²SCAN": 6.5, "PBEsol": 7.4, "LDA": 7.4, "HSE06": 5.4}, "d33f_pm_per_V": {"r²SCAN+rVV10": -3.44, "r²SCAN": -3.12, "PBEsol": -3.41, "LDA": -3.62, "HSE06": -3.1}, "C11_C22_C33_GPa": {"r²SCAN+rVV10": [404, 413, 401], "r²SCAN": [381, 411, 404], "PBEsol": [386, 394, 385], "LDA": [424, 413, 398], "HSE06": [375, 417, 409]}, "C23_C13_C12_GPa": {"r²SCAN+rVV10": [134, 119, 156], "r²SCAN": [133, 110, 146], "PBEsol": [131, 117, 152], "LDA": [140, 134, 171], "HSE06": [133, 106, 143]}, "C44_C55_C66_GPa": {"r²SCAN+rVV10": [97, 97, 138], "r²SCAN": [95, 91, 133], "PBEsol": [90, 90, 130], "LDA": [95, 99, 140], "HSE06": [98, 89, 132]}, "Hill_bulk_and_shear_moduli_GPa": {"r²SCAN+rVV10": [226, 119], "r²SCAN": [219, 116], "PBEsol": [218, 111], "LDA": [236, 118], "HSE06": [218, 116]}, "gap_eV": {"r²SCAN+rVV10": 4.95, "r²SCAN": 4.95, "PBEsol": 4.35, "LDA": 4.34, "HSE06": 6.11}, "lattice_constants_A": {"r²SCAN+rVV10": [5.239, 5.029, 5.057], "r²SCAN": [5.256, 5.04, 5.073], "PBEsol": [5.236, 5.028, 5.055], "LDA": [5.19, 4.987, 5.01], "HSE06": [5.253, 5.044, 5.075]}, "what_explains_them_in_r²SCAN+rVV10": {"volume_per_cation_site_A3": 33.31, "density_g_per_cm3": 10.359, "by_element": {"Y": {"coordination": 6.9, "bond_A": 2.244, "bader_charge_e": 2.26, "mean_born_charge_e": 3.98, "shift_against_O_pm_per_MV_per_cm": 0.79, "shift_against_O_pm_per_percent_of_strain": -1.67}, "Hf": {"coordination": 6.8, "bond_A": 2.132, "bader_charge_e": 2.73, "mean_born_charge_e": 5.19, "shift_against_O_pm_per_MV_per_cm": 0.67, "shift_against_O_pm_per_percent_of_strain": -0.99}, "O": {"coordination": 3.4, "bond_A": 2.133, "bader_charge_e": -1.37, "mean_born_charge_e": -2.59}, "F": {"coordination": 3.0, "bond_A": 2.2, "bader_charge_e": -0.82, "mean_born_charge_e": -1.55, "shift_against_O_pm_per_MV_per_cm": -0.49, "shift_against_O_pm_per_percent_of_strain": 1.73}}, "largest_shear_stress_that_the_held_shape_leaves_GPa": 0.4, "anions'_mean_polar_shift_A": 0.285, "vacancies'_and_guest_anions'_sites": [{"what": "F", "bonded_sites": ["Hf", "Hf", "Y"], "nearest_dopant_A": 2.0}], "effective_polar_frequency_per_cm": 309, "ions'_part_of_the_permittivity_33": {"linear": 16.7, "between fields of ±1 MV/cm": 16.7}, "with_the_ions_clamped": {"e33_C_per_m2": 0.6, "C33_GPa": 448}, "ions'_part_of_e33_C_per_m2": {"linear": -1.98, "between strains of ±0.5%": -1.99}}}, "tetragonal (P4₂/nmc)": {"mean_static_permittivity": {"r²SCAN+rVV10": 134.0, "PBEsol": 135.7, "LDA": 58.5}, "static_permittivity's_principal_values": {"r²SCAN+rVV10": [17.4, 116.0, 268.6], "PBEsol": [18.6, 124.2, 264.4], "LDA": [18.5, 72.4, 84.5]}, "mean_optical_permittivity": {"r²SCAN+rVV10": 4.71, "PBEsol": 5.12, "LDA": 5.16}, "Hill_bulk_and_shear_moduli_GPa": {"r²SCAN+rVV10": [195, 65]}, "gap_eV": {"r²SCAN+rVV10": 5.16, "PBEsol": 4.54, "LDA": 4.45}, "lattice_constants_A": {"r²SCAN+rVV10": [5.187, 5.058, 5.058], "PBEsol": [5.177, 5.056, 5.056], "LDA": [5.109, 5.014, 5.014]}, "share_of_Hf_and_Zr_with_eight_bonds_of_those_that_vacancies_allow": {"r²SCAN+rVV10": 1.0, "PBEsol": 1.0, "LDA": 1.0}, "no_value": {"r²SCAN": "It distorted past our own limits for counting it as that phase. It ended 0.30 Å rms from the pure tetragonal phase, with 0 atoms over 0.7 Å from its sites, and 32% of the way to the antipolar phase.", "HSE06": "It distorted past our own limits for counting it as that phase. It ended 0.31 Å rms from the pure tetragonal phase, with 0 atoms over 0.7 Å from its sites, and 34% of the way to the antipolar phase."}, "what_explains_them_in_r²SCAN+rVV10": {"volume_per_cation_site_A3": 33.18, "density_g_per_cm3": 10.4, "by_element": {"Y": {"coordination": 7.5, "bond_A": 2.275, "bader_charge_e": 2.27, "mean_born_charge_e": 3.99, "shift_against_O_pm_per_MV_per_cm": 4.01}, "Hf": {"coordination": 6.6, "bond_A": 2.137, "bader_charge_e": 2.74, "mean_born_charge_e": 5.26, "shift_against_O_pm_per_MV_per_cm": 5.14}, "O": {"coordination": 3.3, "bond_A": 2.14, "bader_charge_e": -1.37, "mean_born_charge_e": -2.62}, "F": {"coordination": 3.2, "bond_A": 2.245, "bader_charge_e": -0.82, "mean_born_charge_e": -1.61, "shift_against_O_pm_per_MV_per_cm": -15.18}}, "anions'_mean_tetragonal_shift_along_a_b_c_A": [0.27, 0.02, 0.02], "vacancies'_and_guest_anions'_sites": [{"what": "F", "bonded_sites": ["Hf", "Hf", "Hf", "Y"], "nearest_dopant_A": 2.1}], "effective_polar_frequency_per_cm": 110, "ions'_part_of_the_permittivity_33": {"linear": 188.7, "between fields of ±1 MV/cm": 125.6}}}, "monoclinic (P2₁/c)": {"mean_static_permittivity": {"r²SCAN+rVV10": 17.1, "r²SCAN": 17.5, "PBEsol": 18.0, "LDA": 17.3, "HSE06": 16.8}, "static_permittivity's_principal_values": {"r²SCAN+rVV10": [14.1, 17.9, 19.4], "r²SCAN": [14.5, 18.2, 19.8], "PBEsol": [14.9, 18.7, 20.5], "LDA": [14.2, 18.0, 19.7], "HSE06": [14.2, 17.3, 18.9]}, "mean_optical_permittivity": {"r²SCAN+rVV10": 4.53, "r²SCAN": 4.5, "PBEsol": 4.89, "LDA": 4.93, "HSE06": 4.22}, "Hill_bulk_and_shear_moduli_GPa": {"r²SCAN+rVV10": [190, 102]}, "gap_eV": {"r²SCAN+rVV10": 4.61, "r²SCAN": 4.62, "PBEsol": 4.0, "LDA": 3.97, "HSE06": 5.76}, "lattice_constants_A": {"r²SCAN+rVV10": [5.273, 5.104, 5.189], "r²SCAN": [5.305, 5.127, 5.188], "PBEsol": [5.282, 5.111, 5.181], "LDA": [5.226, 5.062, 5.147], "HSE06": [5.312, 5.14, 5.18]}, "what_explains_them_in_r²SCAN+rVV10": {"angles_deg": [90.0, 90.0, 99.2], "volume_per_cation_site_A3": 34.46, "density_g_per_cm3": 10.012, "by_element": {"Y": {"coordination": 6.9, "bond_A": 2.237, "bader_charge_e": 2.25, "mean_born_charge_e": 3.93, "shift_against_O_pm_per_MV_per_cm": 0.43}, "Hf": {"coordination": 6.7, "bond_A": 2.127, "bader_charge_e": 2.72, "mean_born_charge_e": 5.12, "shift_against_O_pm_per_MV_per_cm": 0.5}, "O": {"coordination": 3.4, "bond_A": 2.129, "bader_charge_e": -1.36, "mean_born_charge_e": -2.56}, "F": {"coordination": 2.9, "bond_A": 2.184, "bader_charge_e": -0.81, "mean_born_charge_e": -1.52, "shift_against_O_pm_per_MV_per_cm": -0.05}}, "largest_shear_stress_that_the_held_shape_leaves_GPa": 0.4, "vacancies'_and_guest_anions'_sites": [{"what": "F", "bonded_sites": ["Hf", "Hf", "Y"], "nearest_dopant_A": 2.0}], "effective_polar_frequency_per_cm": 344, "ions'_part_of_the_permittivity_33": {"linear": 13.3, "between fields of ±1 MV/cm": 13.3}}}}, "changes": {"from": "HfO2, stress-free", "the polar phase's mean static permittivity": {"r²SCAN+rVV10": -0.1, "r²SCAN": -0.1, "PBEsol": -0.2, "LDA": -0.2, "HSE06": -0.2, "methods_agree_on_the_sign": "too close to tell"}, "the polar phase's e33, in C/m²": {"r²SCAN+rVV10": 0.02, "r²SCAN": 0.01, "PBEsol": 0.03, "LDA": 0.03, "HSE06": 0.03, "methods_agree_on_the_sign": "too close to tell"}, "the polar phase's d33 with its plane clamped, in pm/V": {"r²SCAN+rVV10": -0.02, "r²SCAN": -0.02, "PBEsol": 0.01, "LDA": 0.02, "HSE06": 0.01, "methods_agree_on_the_sign": "too close to tell"}, "the tetragonal phase's mean static permittivity": {"r²SCAN+rVV10": 54.4, "PBEsol": 50.3, "LDA": 2.3, "methods_agree_on_the_sign": "yes"}, "the monoclinic phase's mean static permittivity": {"r²SCAN+rVV10": -0.2, "r²SCAN": -0.1, "PBEsol": -0.2, "LDA": -0.2, "HSE06": -0.2, "methods_agree_on_the_sign": "too close to tell"}}, "r²SCAN+rVV10_structure_of_the_polar_phase": {"cell_A": [[10.479, 0.0, 0.0], [0.0, 10.058, 0.0], [0.0, 0.0, 10.113]], "fractional_positions": {"Y": "0.9832 0.9854 0.9958", "Hf": "0.9832 0.9912 0.5000; 0.0158 0.7566 0.7486; 0.0156 0.7589 0.2500; 0.9841 0.4906 0.9995; 0.9822 0.4928 0.5027; 0.0160 0.2583 0.7483; 0.0136 0.2662 0.2605; 0.7656 0.9903 0.7477; 0.7663 0.9913 0.2497; 0.7332 0.7587 0.0009; 0.7339 0.7591 0.4995; 0.7656 0.4900 0.7512; 0.7661 0.4926 0.2489; 0.7326 0.2574 0.0004; 0.7319 0.2578 0.5000; 0.4830 0.9910 0.0000; 0.4829 0.9905 0.5005; 0.5166 0.7580 0.7501; 0.5162 0.7601 0.2504; 0.4863 0.4931 0.9995; 0.4839 0.4915 0.4997; 0.5168 0.2573 0.7495; 0.5165 0.2583 0.2502; 0.2651 0.9889 0.7513; 0.2657 0.9908 0.2513; 0.2343 0.7574 0.9996; 0.2334 0.7590 0.4997; 0.2665 0.4915 0.7484; 0.2669 0.4928 0.2500; 0.2422 0.2646 0.9979; 0.2348 0.2582 0.4995", "O": "0.8632 0.8487 0.8697; 0.8829 0.8541 0.6232; 0.8676 0.8564 0.3760; 0.8748 0.8454 0.1291; 0.9347 0.5856 0.8174; 0.8154 0.5896 0.5699; 0.9338 0.5887 0.3198; 0.8144 0.5855 0.0659; 0.8669 0.3525 0.8760; 0.8819 0.3544 0.6251; 0.8665 0.3557 0.3767; 0.8865 0.3547 0.1268; 0.9298 0.0901 0.8043; 0.8130 0.0869 0.5629; 0.9356 0.0903 0.3160; 0.8115 0.0935 0.0744; 0.6160 0.8945 0.8753; 0.6319 0.8939 0.6243; 0.6164 0.8950 0.3753; 0.6307 0.8968 0.1250; 0.6820 0.6580 0.8193; 0.5658 0.6604 0.5682; 0.6845 0.6613 0.3181; 0.5659 0.6609 0.0704; 0.6162 0.3942 0.8745; 0.6326 0.3944 0.6250; 0.6169 0.3955 0.3748; 0.6343 0.3943 0.1251; 0.6818 0.1589 0.8196; 0.5652 0.1598 0.5697; 0.6825 0.1610 0.3194; 0.5616 0.1620 0.0682; 0.3684 0.8536 0.8754; 0.3822 0.8545 0.6254; 0.3668 0.8548 0.3755; 0.3837 0.8563 0.1252; 0.4338 0.5888 0.8190; 0.3159 0.5891 0.5686; 0.4343 0.5899 0.3189; 0.3165 0.5881 0.0688; 0.3680 0.3552 0.8736; 0.3835 0.3541 0.6239; 0.3664 0.3555 0.3737; 0.3856 0.3566 0.1237; 0.4310 0.0901 0.8198; 0.3149 0.0891 0.5696; 0.4330 0.0898 0.3201; 0.3100 0.0902 0.0692; 0.1232 0.8856 0.8689; 0.1321 0.8954 0.6231; 0.1167 0.8953 0.3752; 0.1374 0.8892 0.1284; 0.1828 0.6550 0.8195; 0.0665 0.6604 0.5688; 0.1839 0.6602 0.3198; 0.0655 0.6589 0.0692; 0.1180 0.3918 0.8771; 0.1333 0.3942 0.6259; 0.1169 0.3978 0.3782; 0.1350 0.3911 0.1270; 0.1789 0.1554 0.8271; 0.0657 0.1627 0.5657; 0.1825 0.1623 0.3166", "F": "0.0657 0.1699 0.0739"}}, "notes_on_the_results": {"doubts": ["The tetragonal phase's ions don't respond linearly to fields of ±1 MV/cm in r²SCAN+rVV10, so its linear values may hold only for much smaller ones.", "The methods disagree widely on the tetragonal phase's mean static permittivity: from 58.5 to 135.7."]}, "run_times": ["one phase's search with PET-MAD, and its r²SCAN+rVV10 relaxations in our DFT code, 6 runs (96 atoms): 598 to 2,250 s each on 8 vCPUs (AMD EPYC, AMD EPYC 9755, Intel Xeon).", "r²SCAN+rVV10 relaxations and responses to fields and strains, for 3 phases, in our DFT code (96 atoms): 3,977 s on 16 vCPUs (AMD EPYC).", "the phases relaxed again in r²SCAN, in our DFT code, with steps from PET-MAD (96 atoms): 326 s on 8 vCPUs (Intel Xeon).", "r²SCAN relaxations and responses to fields and strains, for 2 phases, in our DFT code (96 atoms): 1,544 s on 16 vCPUs (AMD EPYC).", "the phases relaxed again in PBEsol, in our DFT code, with steps from PET-MAD (96 atoms): 328 s on 8 vCPUs (Intel Xeon).", "PBEsol relaxations and responses to fields and strains, for 3 phases, in our DFT code (96 atoms): 1,643 s on 16 vCPUs (AMD EPYC).", "the phases relaxed again in LDA, in our DFT code, with steps from PET-MAD (96 atoms): 391 s on 8 vCPUs (Intel Xeon).", "LDA relaxations and responses to fields and strains, for 3 phases, in our DFT code (96 atoms): 4,410 s on 16 vCPUs (Intel Xeon).", "HSE06 relaxations and responses to fields and strains, for 3 phases, in our DFT code (96 atoms): 486 s on one H100."]}